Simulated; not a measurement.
{"material": "In₀.₄₃₇₅Ga₀.₅₆₂₅As₀.₁₂₅P₀.₈₇₅/MgS₀.₇₅Se₀.₁₂₅Te₀.₁₂₅ on GaAs(110)", "family": "junctions between semiconductors of different families", "design": {"substrate": "GaAs", "face": "110", "first": "In0.4375Ga0.5625As0.125P0.875", "second": "MgS0.75Se0.125Te0.125"}, "junction": "In₀.₄₃₇₅Ga₀.₅₆₂₅As₀.₁₂₅P₀.₈₇₅/MgS₀.₇₅Se₀.₁₂₅Te₀.₁₂₅ on GaAs(110)", "substrate": "GaAs", "face": "110", "method": "VASP. Each layer is strained to the substrate's lattice and relaxed in r²SCAN+rVV10. Its band edges are HSE06's, plus the shift that spin–orbit coupling gives the valence edge in r²SCAN. A superlattice of the two, relaxed in r²SCAN, lines them up. An alloy's conduction edge is the centre of its lowest unfolded valley. Its valence edge comes from the centre of its cell's three top levels, split again by the standard three-band formula, with its parents' calculated splitting under this strain and the cell's own strength of spin–orbit coupling.", "check_against_measurements": {"summary": "Against 14 measured junctions between families, the barrier for holes missed by 0.38 eV on average and by up to 0.75. Ten have germanium or its tin alloy as one side, six of them from one laboratory, and all ten steps came out too large in size. Only two join a III–V to a II–VI, and both came out about 0.2 eV too small. The other two, with silicon and copper chloride, came out 0.6 eV too small, and silicon-rich layers were left out of these rules after that was seen. Ten were measured on (001), where the offset depends on the interface's make-up, and all were calculated on (110). Barriers for electrons missed by 0.34 on average, their changes were no better than predicting none, and the gaps weren't scored.", "properties": {"barrier for holes": {"bar": "missed, with values 0.38 eV off on average against a bar of 0.34, though its error in a change is 0.17 where predicting no change has 0.49", "least_change_taken_as_resolved": "0.65 eV"}}, "failed": {"barrier for electrons": "an error in a change of 0.34 eV, against a bar of 0.17 and 0.33 for predicting no change"}}, "limits": "The atoms are at rest and the interfaces abrupt. Each layer is taken as coherent and uniform, whether or not it could be grown so. This method's gaps are mostly too small, by up to about 0.3 eV in cubic III–V compounds, 0.5 in cubic II–VI ones and 0.9 in ZnO, so it can close a narrow gap that is really open. Real interfaces between families mix and dope each other, which is left out. Against the centre of the top levels in cells of 256 atoms, in r²SCAN without spin–orbit coupling, an alloy's valence edge was mostly within 0.04 eV, but up to 0.12 too low in alloys of very unlike anions, whose highest, partly localised level lay up to 0.18 above it. The small cell also mixes the valleys, so the conduction edge can lie 0.3 eV above the cell's lowest level, and is then uncertain by about 0.1.", "definition": "A barrier is the step in energy that a carrier meets in passing from the first layer into the second, as the mean of the superlattice's two interfaces. For electrons it is the second layer's conduction edge less the first's, and for holes the first layer's valence edge less the second's.", "barriers_eV": {"HSE06": {"electrons": 0.396, "holes": 1.138}, "HSE06 with spin–orbit coupling": {"electrons": 0.396, "holes": 1.072}}, "alignment_as_calculated": "of type I, with both carriers in the first layer, though its smaller barrier is near enough to zero for the method's error to change the type", "first_layer": {"material": "In0.4375Ga0.5625As0.125P0.875", "cell": "one special quasirandom structure of 32 atoms", "unstrained_a_by_Vegards_law_A": 5.658, "mean_strain_in_plane_percent": -0.12, "strain_along_growth_axis_percent": -0.0, "mean_tensile_stress_in_plane_GPa": -0.2, "mean_bond_lengths_A": {"Ga–As": 2.432, "Ga–P": 2.378, "In–As": 2.592, "In–P": 2.527}, "band_gap_eV": {"HSE06": 1.855, "HSE06 with spin–orbit coupling": 1.813}, "HSE06_valleys_above_conduction_edge_eV": {"Γ": [0.0], "X": [0.39, 0.39, 0.28], "Δ": [0.41, 0.42, 0.28], "L": [0.31, 0.34, 0.3, 0.31]}, "splitting_of_top_two_valence_bands_from_its_parents_under_this_strain_eV": 0.009, "small_cells_own_highest_level_above_the_valence_edge_eV": 0.027, "structure_before_relaxing": {"cell_A": [[7.992, 0.0, 0.0], [0.0, 11.302, 0.0], [0.0, 0.0, 8.008]], "symbols": ["In", "P", "In", "P", "In", "P", "In", "P", "In", "P", "In", "P", "Ga", "P", "Ga", "As", "Ga", "As", "In", "P", "Ga", "P", "Ga", "P", "Ga", "P", "Ga", "P", "Ga", "P", "Ga", "P"], "positions_A": [[0.0, 0.0, 1.001], [0.0, 1.413, 3.003], [1.998, 2.826, 3.003], [1.998, 4.238, 1.001], [0.0, 0.0, 5.005], [0.0, 1.413, 7.007], [1.998, 2.826, 7.007], [1.998, 4.238, 5.005], [0.0, 5.651, 1.001], [0.0, 7.064, 3.003], [1.998, 8.476, 3.003], [1.998, 9.889, 1.001], [0.0, 5.651, 5.005], [0.0, 7.064, 7.007], [1.998, 8.476, 7.007], [1.998, 9.889, 5.005], [3.996, 0.0, 1.001], [3.996, 1.413, 3.003], [5.994, 2.826, 3.003], [5.994, 4.238, 1.001], [3.996, 0.0, 5.005], [3.996, 1.413, 7.007], [5.994, 2.826, 7.007], [5.994, 4.238, 5.005], [3.996, 5.651, 1.001], [3.996, 7.064, 3.003], [5.994, 8.476, 3.003], [5.994, 9.889, 1.001], [3.996, 5.651, 5.005], [3.996, 7.064, 7.007], [5.994, 8.476, 7.007], [5.994, 9.889, 5.005]]}, "structure_after_relaxing": {"cell_A": [[7.992, 0.0, 0.0], [0.0, 11.302, 0.0], [0.0, 0.0, 8.002]], "symbols": ["In", "P", "In", "P", "In", "P", "In", "P", "In", "P", "In", "P", "Ga", "P", "Ga", "As", "Ga", "As", "In", "P", "Ga", "P", "Ga", "P", "Ga", "P", "Ga", "P", "Ga", "P", "Ga", "P"], "positions_A": [[-0.033, -0.05, 0.957], [0.001, 1.429, 2.987], [2.03, 2.894, 3.027], [2.107, 4.367, 0.994], [-0.083, -0.009, 5.034], [-0.11, 1.547, 7.008], [2.057, 2.856, 6.98], [1.996, 4.458, 5.015], [-0.041, 5.698, 0.967], [-0.118, 7.078, 3.092], [2.042, 8.417, 2.975], [2.085, 9.849, 0.881], [-0.042, 5.731, 5.047], [-0.008, 7.182, 6.922], [2.041, 8.408, 7.024], [2.085, 9.878, 5.113], [4.041, -0.109, 0.915], [4.007, 1.212, 2.998], [5.971, 2.899, 3.016], [5.885, 4.248, 0.885], [4.075, -0.063, 5.077], [4.115, 1.335, 6.993], [5.942, 2.864, 6.987], [5.979, 4.339, 5.116], [4.041, 5.691, 0.967], [4.107, 6.949, 2.995], [5.938, 8.435, 3.019], [5.915, 9.737, 0.993], [4.024, 5.706, 5.036], [4.006, 7.055, 7.009], [5.952, 8.438, 6.988], [5.895, 9.761, 5.01]]}}, "second_layer": {"material": "MgS0.75Se0.125Te0.125", "cell": "one special quasirandom structure of 32 atoms", "unstrained_a_by_Vegards_law_A": 5.783, "mean_strain_in_plane_percent": -2.28, "strain_along_growth_axis_percent": 2.24, "mean_tensile_stress_in_plane_GPa": -1.9, "mean_bond_lengths_A": {"Mg–S": 2.446, "Mg–Se": 2.542, "Mg–Te": 2.697}, "band_gap_eV": {"HSE06": 3.389, "HSE06 with spin–orbit coupling": 3.281}, "HSE06_valleys_above_conduction_edge_eV": {"Γ": [0.0], "X": [0.33, 0.34, 0.22], "Δ": [0.53, 0.53, 0.43], "L": [1.72, 1.73, 1.47, 1.49]}, "splitting_of_top_two_valence_bands_from_its_parents_under_this_strain_eV": 0.151, "small_cells_own_highest_level_above_the_valence_edge_eV": 0.144, "structure_before_relaxing": {"cell_A": [[7.992, 0.0, 0.0], [0.0, 11.302, 0.0], [0.0, 0.0, 8.292]], "symbols": ["Mg", "S", "Mg", "S", "Mg", "S", "Mg", "Se", "Mg", "S", "Mg", "S", "Mg", "S", "Mg", "S", "Mg", "S", "Mg", "S", "Mg", "Te", "Mg", "Te", "Mg", "S", "Mg", "S", "Mg", "Se", "Mg", "S"], "positions_A": [[0.0, 0.0, 1.037], [0.0, 1.413, 3.11], [1.998, 2.826, 3.11], [1.998, 4.238, 1.037], [0.0, 0.0, 5.183], [0.0, 1.413, 7.256], [1.998, 2.826, 7.256], [1.998, 4.238, 5.183], [0.0, 5.651, 1.037], [0.0, 7.064, 3.11], [1.998, 8.476, 3.11], [1.998, 9.889, 1.037], [0.0, 5.651, 5.183], [0.0, 7.064, 7.256], [1.998, 8.476, 7.256], [1.998, 9.889, 5.183], [3.996, 0.0, 1.037], [3.996, 1.413, 3.11], [5.994, 2.826, 3.11], [5.994, 4.238, 1.037], [3.996, 0.0, 5.183], [3.996, 1.413, 7.256], [5.994, 2.826, 7.256], [5.994, 4.238, 5.183], [3.996, 5.651, 1.037], [3.996, 7.064, 3.11], [5.994, 8.476, 3.11], [5.994, 9.889, 1.037], [3.996, 5.651, 5.183], [3.996, 7.064, 7.256], [5.994, 8.476, 7.256], [5.994, 9.889, 5.183]]}, "structure_after_relaxing": {"cell_A": [[7.992, 0.0, 0.0], [0.0, 11.302, 0.0], [0.0, 0.0, 8.361]], "symbols": ["Mg", "S", "Mg", "S", "Mg", "S", "Mg", "Se", "Mg", "S", "Mg", "S", "Mg", "S", "Mg", "S", "Mg", "S", "Mg", "S", "Mg", "Te", "Mg", "Te", "Mg", "S", "Mg", "S", "Mg", "Se", "Mg", "S"], "positions_A": [[0.003, -0.031, 1.052], [0.013, 1.314, 3.091], [1.97, 2.785, 3.045], [1.955, 4.258, 1.075], [-0.004, 0.033, 5.205], [0.03, 1.304, 7.349], [1.835, 2.952, 7.37], [1.955, 4.234, 5.169], [0.002, 5.735, 1.069], [0.034, 7.094, 3.099], [1.992, 8.502, 3.111], [1.95, 9.829, 1.087], [0.1, 5.946, 5.237], [0.02, 7.131, 7.375], [1.947, 8.623, 7.33], [1.95, 9.833, 5.176], [3.994, -0.199, 1.213], [3.963, 1.33, 3.092], [5.996, 2.683, 2.966], [6.032, 4.267, 1.103], [3.999, -0.137, 5.038], [3.971, 1.297, 7.338], [6.163, 2.846, 7.51], [6.024, 4.227, 5.194], [3.991, 5.627, 1.106], [3.992, 7.113, 3.083], [6.037, 8.462, 3.144], [6.042, 9.81, 1.098], [3.884, 5.848, 5.169], [3.975, 7.111, 7.37], [6.046, 8.575, 7.329], [6.042, 9.826, 5.188]]}}, "superlattice_before_relaxing": {"cell_A": [[7.992, 0.0, 0.0], [0.0, 11.302, 0.0], [0.0, 0.0, 32.726]], "symbols": ["In", "P", "In", "P", "In", "P", "In", "P", "In", "P", "In", "P", "Ga", "P", "Ga", "As", "Ga", "As", "In", "P", "Ga", "P", "Ga", "P", "Ga", "P", "Ga", "P", "Ga", "P", "Ga", "P", "In", "P", "In", "P", "In", "P", "In", "P", "In", "P", "In", "P", "Ga", "P", "Ga", "As", "Ga", "As", "In", "P", "Ga", "P", "Ga", "P", "Ga", "P", "Ga", "P", "Ga", "P", "Ga", "P", "Mg", "S", "Mg", "S", "Mg", "S", "Mg", "Se", "Mg", "S", "Mg", "S", "Mg", "S", "Mg", "S", "Mg", "S", "Mg", "S", "Mg", "Te", "Mg", "Te", "Mg", "S", "Mg", "S", "Mg", "Se", "Mg", "S", "Mg", "S", "Mg", "S", "Mg", "S", "Mg", "Se", "Mg", "S", "Mg", "S", "Mg", "S", "Mg", "S", "Mg", "S", "Mg", "S", "Mg", "Te", "Mg", "Te", "Mg", "S", "Mg", "S", "Mg", "Se", "Mg", "S"], "positions_A": [[7.959, 11.252, 0.957], [0.001, 1.429, 2.987], [2.03, 2.894, 3.027], [2.107, 4.367, 0.994], [7.909, 11.293, 5.034], [7.882, 1.547, 7.008], [2.057, 2.856, 6.98], [1.996, 4.458, 5.015], [7.95, 5.698, 0.967], [7.874, 7.078, 3.092], [2.042, 8.417, 2.975], [2.085, 9.849, 0.881], [7.95, 5.731, 5.047], [7.984, 7.182, 6.922], [2.041, 8.408, 7.024], [2.085, 9.878, 5.113], [4.041, 11.193, 0.915], [4.007, 1.212, 2.998], [5.971, 2.899, 3.016], [5.885, 4.248, 0.885], [4.075, 11.239, 5.077], [4.115, 1.335, 6.993], [5.942, 2.864, 6.987], [5.979, 4.339, 5.116], [4.041, 5.691, 0.967], [4.107, 6.949, 2.995], [5.938, 8.435, 3.019], [5.915, 9.737, 0.993], [4.024, 5.706, 5.036], [4.006, 7.055, 7.009], [5.952, 8.438, 6.988], [5.895, 9.761, 5.01], [7.959, 11.252, 8.958], [0.001, 1.429, 10.988], [2.03, 2.894, 11.029], [2.107, 4.367, 8.995], [7.909, 11.293, 13.036], [7.882, 1.547, 15.009], [2.057, 2.856, 14.982], [1.996, 4.458, 13.016], [7.95, 5.698, 8.968], [7.874, 7.078, 11.094], [2.042, 8.417, 10.976], [2.085, 9.849, 8.882], [7.95, 5.731, 13.049], [7.984, 7.182, 14.924], [2.041, 8.408, 15.025], [2.085, 9.878, 13.114], [4.041, 11.193, 8.916], [4.007, 1.212, 11.0], [5.971, 2.899, 11.017], [5.885, 4.248, 8.887], [4.075, 11.239, 13.078], [4.115, 1.335, 14.994], [5.942, 2.864, 14.989], [5.979, 4.339, 13.118], [4.041, 5.691, 8.968], [4.107, 6.949, 10.996], [5.938, 8.435, 11.02], [5.915, 9.737, 8.995], [4.024, 5.706, 13.037], [4.006, 7.055, 15.01], [5.952, 8.438, 14.989], [5.895, 9.761, 13.011], [0.003, 11.271, 17.055], [0.013, 1.314, 19.094], [1.97, 2.785, 19.048], [1.955, 4.258, 17.078], [7.987, 0.033, 21.208], [0.03, 1.304, 23.352], [1.835, 2.952, 23.373], [1.955, 4.234, 21.172], [0.002, 5.735, 17.072], [0.034, 7.094, 19.102], [1.992, 8.502, 19.114], [1.95, 9.829, 17.09], [0.1, 5.946, 21.24], [0.02, 7.131, 23.378], [1.947, 8.623, 23.333], [1.95, 9.833, 21.179], [3.994, 11.103, 17.216], [3.963, 1.33, 19.095], [5.996, 2.683, 18.969], [6.032, 4.267, 17.106], [3.999, 11.165, 21.041], [3.971, 1.297, 23.341], [6.163, 2.846, 23.513], [6.024, 4.227, 21.197], [3.991, 5.627, 17.109], [3.992, 7.113, 19.086], [6.037, 8.462, 19.147], [6.042, 9.81, 17.101], [3.884, 5.848, 21.172], [3.975, 7.111, 23.373], [6.046, 8.575, 23.332], [6.042, 9.826, 21.191], [0.003, 11.271, 25.416], [0.013, 1.314, 27.455], [1.97, 2.785, 27.41], [1.955, 4.258, 25.439], [7.987, 0.033, 29.57], [0.03, 1.304, 31.713], [1.835, 2.952, 31.734], [1.955, 4.234, 29.533], [0.002, 5.735, 25.434], [0.034, 7.094, 27.463], [1.992, 8.502, 27.475], [1.95, 9.829, 25.451], [0.1, 5.946, 29.601], [0.02, 7.131, 31.74], [1.947, 8.623, 31.695], [1.95, 9.833, 29.54], [3.994, 11.103, 25.578], [3.963, 1.33, 27.456], [5.996, 2.683, 27.33], [6.032, 4.267, 25.467], [3.999, 11.165, 29.403], [3.971, 1.297, 31.702], [6.163, 2.846, 31.874], [6.024, 4.227, 29.558], [3.991, 5.627, 25.47], [3.992, 7.113, 27.447], [6.037, 8.462, 27.508], [6.042, 9.81, 25.462], [3.884, 5.848, 29.533], [3.975, 7.111, 31.735], [6.046, 8.575, 31.693], [6.042, 9.826, 29.553]]}, "superlattice_after_relaxing": {"cell_A": [[7.992, 0.0, 0.0], [0.0, 11.302, 0.0], [0.0, 0.0, 32.726]], "symbols": ["In", "P", "In", "P", "In", "P", "In", "P", "In", "P", "In", "P", "Ga", "P", "Ga", "As", "Ga", "As", "In", "P", "Ga", "P", "Ga", "P", "Ga", "P", "Ga", "P", "Ga", "P", "Ga", "P", "In", "P", "In", "P", "In", "P", "In", "P", "In", "P", "In", "P", "Ga", "P", "Ga", "As", "Ga", "As", "In", "P", "Ga", "P", "Ga", "P", "Ga", "P", "Ga", "P", "Ga", "P", "Ga", "P", "Mg", "S", "Mg", "S", "Mg", "S", "Mg", "Se", "Mg", "S", "Mg", "S", "Mg", "S", "Mg", "S", "Mg", "S", "Mg", "S", "Mg", "Te", "Mg", "Te", "Mg", "S", "Mg", "S", "Mg", "Se", "Mg", "S", "Mg", "S", "Mg", "S", "Mg", "S", "Mg", "Se", "Mg", "S", "Mg", "S", "Mg", "S", "Mg", "S", "Mg", "S", "Mg", "S", "Mg", "Te", "Mg", "Te", "Mg", "S", "Mg", "S", "Mg", "Se", "Mg", "S"], "positions_A": [[7.976, 11.263, 1.094], [-0.016, 1.572, 3.004], [2.015, 3.036, 3.01], [2.066, 4.406, 0.888], [7.902, 11.401, 5.056], [7.876, 1.632, 7.06], [2.05, 2.944, 7.037], [1.991, 4.536, 5.059], [7.97, 5.789, 1.074], [7.867, 7.163, 3.188], [2.023, 8.484, 3.07], [2.053, 9.861, 0.974], [7.947, 5.803, 5.13], [7.983, 7.274, 6.992], [2.031, 8.517, 7.1], [2.083, 9.986, 5.184], [3.997, 11.102, 1.239], [3.998, 1.357, 3.115], [5.963, 3.054, 3.072], [5.916, 4.366, 0.923], [4.072, 11.355, 5.169], [4.114, 1.434, 7.084], [5.942, 2.959, 7.074], [5.968, 4.433, 5.208], [4.009, 5.683, 1.089], [4.092, 7.028, 3.061], [5.939, 8.515, 3.108], [5.924, 9.786, 1.115], [4.01, 5.796, 5.108], [3.997, 7.159, 7.072], [5.953, 8.535, 7.06], [5.887, 9.86, 5.086], [7.959, 11.354, 9.03], [0.002, 1.521, 11.076], [2.034, 2.988, 11.106], [2.106, 4.454, 9.061], [7.911, 11.406, 13.146], [7.876, 1.564, 15.196], [2.013, 2.883, 14.983], [1.995, 4.563, 13.099], [7.955, 5.796, 9.045], [7.882, 7.182, 11.168], [2.045, 8.528, 11.073], [2.083, 9.946, 8.967], [7.958, 5.843, 13.124], [7.981, 7.136, 15.091], [2.007, 8.388, 15.043], [2.083, 9.98, 13.23], [4.04, 11.282, 8.986], [4.005, 1.295, 11.06], [5.968, 2.986, 11.095], [5.886, 4.348, 8.97], [4.085, 11.347, 13.148], [4.125, 1.491, 15.007], [5.992, 2.92, 14.973], [5.997, 4.454, 13.179], [4.034, 5.79, 9.029], [4.104, 7.045, 11.054], [5.941, 8.526, 11.081], [5.917, 9.833, 9.064], [4.027, 5.816, 13.099], [4.007, 7.111, 15.071], [5.984, 8.418, 14.959], [5.909, 9.855, 13.074], [-0.008, 11.179, 17.045], [0.032, 1.183, 19.108], [1.997, 2.643, 19.085], [2.013, 4.201, 17.195], [7.989, -0.069, 21.204], [0.028, 1.234, 23.309], [1.848, 2.858, 23.327], [1.96, 4.162, 21.149], [-0.014, 5.586, 17.097], [0.014, 7.047, 19.063], [1.979, 8.449, 19.052], [2.002, 9.771, 16.989], [0.088, 5.855, 21.176], [0.013, 7.041, 23.309], [1.952, 8.511, 23.262], [1.947, 9.742, 21.13], [4.009, 11.189, 16.928], [3.971, 1.181, 18.995], [6.003, 2.523, 18.854], [5.971, 4.145, 17.012], [4.001, 11.045, 20.964], [3.975, 1.2, 23.255], [6.152, 2.768, 23.395], [6.026, 4.122, 21.054], [4.004, 5.621, 17.11], [3.984, 7.081, 19.081], [6.015, 8.417, 19.057], [5.993, 9.74, 16.965], [3.902, 5.762, 21.12], [3.99, 7.02, 23.32], [6.047, 8.494, 23.26], [6.048, 9.738, 21.125], [0.015, 11.182, 25.349], [0.023, 1.232, 27.37], [1.984, 2.687, 27.326], [1.966, 4.176, 25.376], [7.992, -0.063, 29.464], [0.043, 1.261, 31.573], [1.881, 2.886, 31.631], [1.97, 4.147, 29.424], [0.007, 5.642, 25.354], [0.015, 7.004, 27.382], [1.972, 8.404, 27.38], [1.954, 9.736, 25.365], [0.091, 5.83, 29.506], [0.01, 7.149, 31.581], [1.976, 8.577, 31.567], [1.961, 9.762, 29.414], [3.991, 11.016, 25.501], [3.973, 1.236, 27.391], [6.003, 2.586, 27.209], [6.031, 4.181, 25.359], [4.005, 11.075, 29.345], [3.992, 1.167, 31.708], [6.153, 2.767, 31.773], [6.019, 4.114, 29.44], [3.994, 5.551, 25.42], [3.986, 7.036, 27.394], [6.025, 8.386, 27.415], [6.045, 9.736, 25.381], [3.902, 5.75, 29.468], [3.987, 7.036, 31.683], [6.017, 8.562, 31.623], [6.04, 9.753, 29.453]]}, "run_times": ["r²SCAN+rVV10 relaxation of a strained layer in VASP, 2 runs (32 atoms): 2,196 to 2,921 s each on 16 vCPUs (AMD EPYC, Intel Xeon).", "r²SCAN and HSE06 levels of a strained layer in VASP, 2 runs (32 atoms): 1,146 to 1,913 s each on 16 vCPUs (AMD EPYC).", "r²SCAN levels of a strained layer, without and with spin–orbit coupling, in VASP, 2 runs (32 atoms): 797 to 1,043 s each on 16 vCPUs (AMD EPYC).", "r²SCAN relaxation of the superlattice in VASP (128 atoms): 2,535 s on 60 vCPUs (AMD EPYC)."]}